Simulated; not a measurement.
{"subject": "ZnO with Ga on 1.39% of the Zn sites (5.9×10²⁰ cm⁻³)", "series": ["Dopants on 1.39% of the Zn sites of ZnO (5.9×10²⁰ cm⁻³)", "Ga on Zn in ZnO"], "host": {"name": "ZnO", "space_group": "P6_3mc", "conventional_vectors_ang": {"a": [3.235, 0.0, 0.0], "b": [-1.618, 2.802, 0.0], "c": [0.0, 0.0, 5.212]}, "about": "Its lattice was relaxed beforehand in our DFT code, with r²SCAN.", "conduction_edge_at": "Γ", "valence_edge_at": "Γ"}, "cell": {"about": "One neutral dopant in a periodic cell with the undoped lattice, so the dopants form an ordered array, all of them substitutional, with no pairs, clusters or compensating defects. It doesn't show whether so much can be dissolved, or how much of it would be active in a real sample. In particular, one neutral dopant can't form a negative DX centre by taking another's electron.", "formula": "Zn71O72Ga", "nearest_dopants_apart_ang": 11.2, "vectors_ang": [[-9.706, -5.604, 0.0], [-9.706, 5.604, 0.0], [0.0, 0.0, -15.635]]}, "structure": {"method": "r²SCAN in VASP 6.6.1 (our patched build), on a k-mesh of 3×3×3, through Γ, with our own optimiser. PBEsol first relaxed 6 starts with no symmetry in a cell of 72 atoms: the dopant on its site, with its neighbours moved out or in, with a bond broken in either of two ways, and shaken. r²SCAN then relaxed the lowest few there, each with the symmetry that it nearly had, and the best once more with no symmetry and a bond stretched. The lowest, and up to three others that might be lower at this concentration, were then relaxed in this cell. A form with less symmetry is taken only if it's lower by about 0.03 eV. In r²SCAN, a dopant whose valence differs from the replaced atom's began with a moment, and unless one is given lost it, or was lower without it. A hybrid's own relaxation, which wasn't run, might trap a carrier that this leaves free.", "site": "Zn site, beside 4 O", "point_group": "3m", "keeps_the_site's_symmetry": true, "dopant's_move_ang": 0.0, "bonds_ang": ["O 1.871", "O 1.871", "O 1.871", "O 1.876"], "the_replaced_atom's_bonds_ang": ["O 1.971", "O 1.971", "O 1.971", "O 1.978"], "atoms_near_the_dopant_ang": ["Ga 0.000 0.000 0.000", "O -1.537 -0.887 -0.594", "O 0.000 1.775 -0.594", "O 1.537 -0.887 -0.594", "O 0.000 0.000 1.876", "O 0.000 0.000 -3.208", "Zn -1.636 -0.944 2.622", "Zn 0.000 1.889 2.622", "Zn 1.636 -0.944 2.622", "Zn -1.624 -0.937 -2.632", "Zn 0.000 1.875 -2.632", "Zn 1.624 -0.937 -2.632", "Zn -3.257 0.012 0.007", "Zn 1.618 -2.826 0.007", "Zn -1.618 -2.826 0.007", "Zn 1.638 2.814 0.007", "Zn -1.638 2.814 0.007", "Zn 3.257 0.012 0.007", "O -3.228 0.002 1.973", "O 0.000 -3.731 -0.630", "O 1.612 -2.796 1.973", "O -1.612 -2.796 1.973", "O 3.231 1.865 -0.630", "O 1.615 2.794 1.973", "O -3.231 1.865 -0.630", "O -1.615 2.794 1.973", "O 3.227 0.002 1.973"]}, "lattice_strain": {"method": "r²SCAN in VASP 6.6.1 (our patched build): the doped cell's stress, less the undoped cell's and corrected for the plane waves' cutoff and the forces left on its atoms, over the host's stiffness. This is the strain that would free the cell, to first order, averaged over the dopant's orientations. It includes the free carriers' own effect. The bands below are at the undoped lattice, and the gap's further change is the undoped host's under this strain, in r²SCAN.", "known_error": "Against measured lattices, for 17 dopants in Si, Ge, diamond, GaAs, GaSb and two oxides, the median error in the strain over the dopants' density was 0.25 Å³, or 9%, with every sign right, which passed our check. In those oxides, Nb's in SrTiO₃ was 1% too large, and Sn's in In₂O₃ 37% too small. It has no layered host.", "mean_linear_strain_percent": 0.053, "by_axis_percent": {"across c": 0.03, "along c": 0.098}, "linear_strain_over_the_dopants'_density_ang3": 0.9, "gap's_further_change_eV": -0.003}, "bands": {"method": "Each method is a self-consistent run in VASP 6.6.1 (our patched build) on the structure above, with a Gaussian smearing of 0.08 eV and no spin–orbit coupling. Our own script unfolds its orbitals by projecting them on the host's Bloch states. A doped cell's band edge is where most of the weight of the host's edge state has gone, so the dopant's own states may lie in the gap beyond it. Where the dopant splits degenerate states, an edge or valley is the mean of those that fold onto one k-point of the cell. Changes are from the same cell with no dopant, and an edge's own shift is against the mean potential at the cores of the host's atoms beyond the dopant's neighbours. A share on an atom is that of the weight within all the atoms' spheres. Carriers count as free where over half of their orbital (or 35%, if that gives a whole number of them) lies on the host's few states nearest the edge, or nearly all on its nearest dozen, and the edge itself holds some. Two filled orbitals that share one such state evenly count as one. The plane waves reach 430 eV, with the PAW files Ga_d_GW, O_GW and Zn_GW. The undoped host's Fermi surface for that many carriers comes from fine k-meshes of its primitive cell, in the same method, at 0 K, and gives the rigid bands' values. The unfolded band's shift and slope at one pair of k-points then give the values with the dopant, and those with the same carriers in a uniform background in its place. Those points lie away from the array's Bragg planes, on HSE06's surface for the nearest of 0.5, 1, 2 or 3 carriers in the cell. An ordered array also slows an orbital just by mixing in the host's states that it folds nearby, as a random alloy wouldn't. So the slope is divided by that which the same mixture of up to 14 of the nearest would have in the rigid bands. The Fermi level and the edges keep the array's repulsion between those states, except among nearly level ones, whose mean is taken. The optical mass is ne²/ε₀ωp², with ωp unscreened, so a measured plasma edge lies lower by about √ε∞. It has no enhancement by phonons. None of these functionals has the carriers' dynamical screening, which narrows a real doped crystal's gap, and only the hybrid has part of their exchange. The absorption edge is the lowest vertical transition that the carriers don't block, whether or not it's allowed, with no excitons or band tails. The band that holds no carriers is taken to shift as its edge does. The array folds host states near the conduction edge onto each other, and the dopant's self-consistent potential mixes them. The scattering potential is the root-mean-square matrix element between those that first become nearly level, about 0.54 eV from the edge and 0.40 Å⁻¹ apart, times the cell's volume. Where a second band is nearly level at the same wavevector, the mean includes the element with it too, which may be zero by symmetry. In the Born approximation the rate of scattering between them goes as its square. It isn't a mobility, and says nothing of scattering between other states. It's left out where the dopant mixes them strongly with further levels.", "known_error": "The masses missed our check against measured plasma energies: for 10 pairs of host and dopant, HSE06's median error was 32%, and the meta-GGAs' 19 to 34%. In HSE06, Mo in In₂O₃ got no mass, and counts as a miss. P in Ge was within 1%, Sn in In₂O₃ about 10% too light, C in GaAs 45% too heavy, and Nb in SrTiO₃ 65% too light. Two labs' masses for Al in ZnO themselves differ by a factor of 1.8. The rise of the absorption edge, or of the Fermi level over the valence edge, missed our check: for 10 donors in oxides and GaN, HSE06's was always above the measured one, by a median of 0.24 eV, or 82%, and the meta-GGAs' by 0.23 to 0.29 eV. It had the right order in 39 of the 41 pairs of one lab's samples that differ by over 0.05 eV. The gap's narrowing by carriers missed our check: for Si in β-Ga₂O₃ and Zn in GaAs, HSE06 gave only about 12% of that inferred from measurements, and the meta-GGAs about 5%. In our tests on F in ZnO and Al in Si, a cutoff of 620 eV with finer grids moved the meta-GGAs' change of gap, Fermi level and mass by at most 1%. For Al in 54 atoms of Si, a finer k-mesh moved HSE06's by 3%, 1% and under 1%. The array's shape matters. For 147 dopants in two shapes of cell, scaled to one concentration, r²SCAN's change of gap differed by a median of 0.012 eV (28% of it), and for one in ten by over 0.04 eV, or more than its own size. Between two shapes of cell, for 120 donors and acceptors in r²SCAN, the dopant's effect on the Fermi level differed by a median of 0.006 eV (2% of its depth), and for one in ten by over 0.04 eV (9%). Its effect on the mass differed by under 4% of the mass for nine in ten.", "r²SCAN, a meta-GGA": {"k_mesh": "3×3×3, through Γ", "spin": "It was run without spin.", "outcome": "Each dopant gives 1 free electron to the host's conduction band, or 5.9×10²⁰ cm⁻³.", "undoped_gap_eV": 1.232, "gap_change_eV": -0.027, "conduction_edge": {"shift_eV": -0.05, "weight_kept_percent": 99, "on_the_dopant_percent": 1.2}, "valence_edge": {"shift_eV": -0.023, "weight_kept_percent": 97, "on_the_dopant_percent": 0.0, "split_between": [{"shift_eV": -0.267, "weight_percent": 10}, {"shift_eV": 0.007, "weight_percent": 86}]}, "free_electrons": {"with_the_dopant": {"fermi_level_above_the_conduction_edge_eV": 0.868, "fermi_level_above_the_valence_edge_eV": 2.074, "absorption_edge's_rise_eV": 0.928, "optical_mass_in_electron_masses": 0.395, "unscreened_plasma_energy_eV": 1.43}, "undoped_in_a_uniform_background": {"gap_change_eV": -0.012, "fermi_level_above_the_conduction_edge_eV": 0.872, "absorption_edge's_rise_eV": 0.946, "optical_mass_in_electron_masses": 0.395, "unscreened_plasma_energy_eV": 1.43}, "undoped_with_rigid_bands": {"fermi_level_above_the_conduction_edge_eV": 0.869, "absorption_edge's_rise_eV": 0.955, "optical_mass_in_electron_masses": 0.395, "optical_mass_by_axis": {"across c": 0.401, "along c": 0.384}, "unscreened_plasma_energy_eV": 1.43, "states_at_the_fermi_level_per_eV_cm3": 1.4e+21}, "rigid_bands'_change_with_spin_orbit_coupling": {"fermi_level's_depth_eV": 0.0, "optical_mass_percent": 0}}, "band_at_the_fermi_surface": {"slope_over_the_undoped_band's": 1.0, "with_only_the_seven_nearest_put_down_to_the_array": 1.0, "with_the_array's_own_slowing": 0.99, "weight_kept_percent": 99, "on_the_dopant_percent": 1.1, "mostly_in_its_shell": "s", "on_the_replaced_atom_when_undoped_percent": 0.6}, "scattering_potential_for_electrons_eV_ang3": 71.0}, "TASK, a meta-GGA made for band gaps": {"k_mesh": "3×3×3, through Γ", "spin": "It was run without spin.", "outcome": "Each dopant gives 1 free electron to the host's conduction band, or 5.9×10²⁰ cm⁻³.", "undoped_gap_eV": 2.066, "gap_change_eV": -0.048, "conduction_edge": {"shift_eV": -0.069, "weight_kept_percent": 99, "on_the_dopant_percent": 1.5}, "valence_edge": {"shift_eV": -0.022, "weight_kept_percent": 97, "on_the_dopant_percent": 0.0, "split_between": [{"shift_eV": -0.274, "weight_percent": 11}, {"shift_eV": 0.01, "weight_percent": 86}]}, "free_electrons": {"with_the_dopant": {"fermi_level_above_the_conduction_edge_eV": 0.789, "fermi_level_above_the_valence_edge_eV": 2.807, "absorption_edge's_rise_eV": 0.83, "optical_mass_in_electron_masses": 0.397, "unscreened_plasma_energy_eV": 1.43}, "undoped_in_a_uniform_background": {"gap_change_eV": -0.029, "fermi_level_above_the_conduction_edge_eV": 0.793, "absorption_edge's_rise_eV": 0.852, "optical_mass_in_electron_masses": 0.397, "unscreened_plasma_energy_eV": 1.43}, "undoped_with_rigid_bands": {"fermi_level_above_the_conduction_edge_eV": 0.789, "absorption_edge's_rise_eV": 0.877, "optical_mass_in_electron_masses": 0.398, "optical_mass_by_axis": {"across c": 0.404, "along c": 0.386}, "unscreened_plasma_energy_eV": 1.43, "states_at_the_fermi_level_per_eV_cm3": 1.4e+21}}, "band_at_the_fermi_surface": {"slope_over_the_undoped_band's": 1.0, "with_only_the_seven_nearest_put_down_to_the_array": 1.0, "with_the_array's_own_slowing": 1.0, "weight_kept_percent": 99, "on_the_dopant_percent": 1.4, "mostly_in_its_shell": "s", "on_the_replaced_atom_when_undoped_percent": 0.7}, "scattering_potential_for_electrons_eV_ang3": 92.0}, "LAK, a meta-GGA made for gaps and bonding": {"k_mesh": "3×3×3, through Γ", "spin": "It was run without spin.", "outcome": "Each dopant gives 1 free electron to the host's conduction band, or 5.9×10²⁰ cm⁻³.", "undoped_gap_eV": 1.463, "gap_change_eV": -0.022, "conduction_edge": {"shift_eV": -0.046, "weight_kept_percent": 99, "on_the_dopant_percent": 1.3}, "valence_edge": {"shift_eV": -0.023, "weight_kept_percent": 97, "on_the_dopant_percent": 0.0, "split_between": [{"shift_eV": -0.268, "weight_percent": 11}, {"shift_eV": 0.007, "weight_percent": 86}]}, "free_electrons": {"with_the_dopant": {"fermi_level_above_the_conduction_edge_eV": 0.833, "fermi_level_above_the_valence_edge_eV": 2.273, "absorption_edge's_rise_eV": 0.896, "optical_mass_in_electron_masses": 0.398, "unscreened_plasma_energy_eV": 1.43}, "undoped_in_a_uniform_background": {"gap_change_eV": -0.004, "fermi_level_above_the_conduction_edge_eV": 0.836, "absorption_edge's_rise_eV": 0.918, "optical_mass_in_electron_masses": 0.398, "unscreened_plasma_energy_eV": 1.43}, "undoped_with_rigid_bands": {"fermi_level_above_the_conduction_edge_eV": 0.835, "absorption_edge's_rise_eV": 0.921, "optical_mass_in_electron_masses": 0.398, "optical_mass_by_axis": {"across c": 0.403, "along c": 0.388}, "unscreened_plasma_energy_eV": 1.43, "states_at_the_fermi_level_per_eV_cm3": 1.4e+21}}, "band_at_the_fermi_surface": {"slope_over_the_undoped_band's": 1.0, "with_only_the_seven_nearest_put_down_to_the_array": 1.0, "with_the_array's_own_slowing": 0.99, "weight_kept_percent": 99, "on_the_dopant_percent": 1.2, "mostly_in_its_shell": "s", "on_the_replaced_atom_when_undoped_percent": 0.7}, "scattering_potential_for_electrons_eV_ang3": 79.0}, "no_result": {"HSE06": "It wasn't run in this cell."}, "agreement": "The methods agree on the number of free carriers. At the undoped lattice the gap narrows in r²SCAN, TASK and LAK. Against the rigid bands', the optical mass changes by no more than 8% in r²SCAN, TASK and LAK."}, "run_times": ["PBEsol relaxation of a doped cell in VASP, 6 runs (72 atoms): 377 to 683 s each on 8 vCPUs (AMD EPYC).", "r²SCAN relaxation of a doped cell in VASP, 4 runs (72 to 144 atoms): 935 to 6,525 s each on 32 vCPUs (AMD EPYC).", "r²SCAN bands of the doped cell in VASP (144 atoms): 2,062 s on 32 vCPUs (Intel Xeon).", "r²SCAN bands of the undoped cell in VASP (144 atoms): 1,694 s on 32 vCPUs (AMD EPYC).", "r²SCAN bands of the undoped cell with carriers in a uniform background in VASP (144 atoms): 1,873 s on 32 vCPUs (Intel Xeon).", "TASK bands of the doped cell in VASP (144 atoms): 4,612 s on 32 vCPUs (AMD EPYC).", "TASK bands of the undoped cell in VASP (144 atoms): 2,910 s on 32 vCPUs (Intel Xeon).", "TASK bands of the undoped cell with carriers in a uniform background in VASP (144 atoms): 2,340 s on 32 vCPUs (AMD EPYC).", "LAK bands of the doped cell in VASP (144 atoms): 2,294 s on 32 vCPUs (AMD EPYC).", "LAK bands of the undoped cell in VASP (144 atoms): 3,335 s on 32 vCPUs (AMD EPYC).", "LAK bands of the undoped cell with carriers in a uniform background in VASP (144 atoms): 2,055 s on 32 vCPUs (AMD EPYC).", "r²SCAN stress of the doped cell in VASP (144 atoms): 2,709 s on 32 vCPUs (AMD EPYC).", "r²SCAN stress of the undoped cell in VASP (144 atoms): 1,878 s on 32 vCPUs (Intel Xeon)."]}